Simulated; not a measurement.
{"formula": "C12H24CdCl6N4O2", "space_group": "P-1", "property": "effective masses", "method": {"name": "r²SCAN+rVV10 without spin–orbit coupling or phonons, as the bare bands' conductivity masses, averaged over each edge's carriers at 300 K", "program": "The DFT code and BoltzTraP2 26.3.1"}, "notes": ["A carrier's mass is the harmonic mean over directions.", "The distance to the next band is the least at one k-point, among the states within 0.1 eV of the edge.", "A density-of-states mass gives the effective density of states at 300 K, and can lie under the conductivity mass where a band isn't parabolic.", "Values are capped at 50 mₑ. A heavier mass is only rough, and the interpolation's noise can make it far too light.", "Coordinates of k are in the reciprocal axes of the conventional cell.", "The remaining notes are on the crystal's structure and ground state.", "In a crystal of molecules, the gap in r²SCAN+rVV10 was typically 35 to 45% narrower than by G₀W₀ in our tests."], "structure": {"cell": {"a": 7.639, "b": 7.713, "c": 9.593, "alpha": 79.98, "beta": 81.28, "gamma": 66.93}, "sites": [["N", "2i", 0.2709, 0.3537, 0.9524], ["N", "2i", 0.3914, 0.8497, 0.4543], ["H", "2i", 0.0307, 0.0049, 0.6348], ["H", "2i", 0.0688, 0.1832, 0.6372], ["H", "2i", 0.1546, 0.5724, 0.6299], ["H", "2i", 0.1515, 0.3581, 0.9109], ["H", "2i", 0.2163, 0.4464, 0.3951], ["H", "2i", 0.2239, 0.4281, 0.0393], ["H", "2i", 0.2642, 0.9616, 0.4833], ["H", "2i", 0.3147, 0.5913, 0.8363], ["H", "2i", 0.3102, 0.8654, 0.2555], ["H", "2i", 0.3482, 0.2138, 0.9869], ["H", "2i", 0.474, 0.6027, 0.1113], ["H", "2i", 0.5243, 0.172, 0.3463], ["Cd", "1a", 0, 0, 0], ["C", "2i", 0.283, 0.4507, 0.6058], ["C", "2i", 0.3161, 0.3816, 0.4757], ["C", "2i", 0.389, 0.4375, 0.8462], ["C", "2i", 0.4168, 0.3656, 0.7058], ["C", "2i", 0.4201, 0.7885, 0.3273], ["C", "2i", 0.4833, 0.2307, 0.4469], ["O", "2i", 0.0699, 0.1005, 0.5711], ["Cl", "2i", 0.0504, 0.1748, 0.1964], ["Cl", "2i", 0.093, 0.6624, 0.1693], ["Cl", "2i", 0.3535, 0.9232, 0.8946]], "relaxed_in": "r²SCAN+rVV10", "starting_structure": "a measured one from the Crystallography Open Database"}, "values": {"electron_mass_mₑ": "over 50", "electron_masses_by_direction_mₑ": {"at 2° from b": 26, "at 9° from [10−1]": "over 50", "at 25° from [1−11]": "over 50"}, "electron_density_of_states_mass_mₑ": 15, "effective_density_of_conduction_states_at_300_K_per_cm3": 1.5e+21, "conduction_bottom_at": "zone-boundary point k = (0.5, 0.5, 0.5)", "distance_to_the_next_conduction_band_eV": 0.22, "hole_mass_mₑ": 19, "hole_masses_by_direction_mₑ": {"at 16° from a": 9.9, "at 23° from [1−10]": 29, "at 15° from the normal to the ab plane": 42}, "hole_density_of_states_mass_mₑ": 12, "effective_density_of_valence_states_at_300_K_per_cm3": 1.1e+21, "valence_top_at": "near k = (0.17, −0.37, 0.12)", "distance_to_the_next_valence_band_eV": 0.06}, "ground_state": {"method": "r²SCAN+rVV10", "program": "dft", "energy_above_hull_meV_per_atom": 133, "magnetic_order": "none"}, "notes_on_the_results": {"notes": ["Electrons, whose edge lies at the zone-boundary point k = (0.5, 0.5, 0.5): 26.2 mₑ at 2° from b, 89 at 9° from [10−1] and 230 at 25° from [1−11], with a harmonic mean of 56. Their density-of-states mass, with all bands and valleys, is 15.0 mₑ. At the edge's own wavevector, the next band lies 0.42 eV higher. Among the states within 0.1 eV of the edge, that vertical distance falls to about 0.22 eV."], "on_the_method": {"known_error": "We have no test on crystals of molecules or on bands as narrow as its electrons' and holes', whose masses depend strongly on the functional, and whose real carriers often hop as small polarons."}}, "run_times": {"this_property": ["r²SCAN+rVV10 single point with band energies, 5 runs (49 atoms, 3×3×3 k-mesh): from 9 s (bands at 1 k-point) to 54 s (bands at 320 k-points) on 16 vCPUs, summing to 2.9 min.", "BoltzTraP2, band interpolation and Boltzmann transport (49 atoms, 9 bands, 236 irreducible k-points): 4 s on 4 vCPUs (AMD EPYC).", "Together these used 46 vCPU-minutes."]}}